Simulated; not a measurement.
{"formula": "PtAuCl4", "space_group": "P-1", "property": "effective masses", "method": {"name": "r²SCAN+rVV10 without spin–orbit coupling or phonons, as the bare bands' conductivity masses, averaged over each edge's carriers at 300 K", "program": "The DFT code and BoltzTraP2 26.3.1", "known_error": "We have no test on magnets, whose masses depend strongly on the functional."}, "notes": ["A carrier's mass is the harmonic mean over directions.", "The distance to the next band is the least at one k-point, among the states within 0.1 eV of the edge.", "Spin–orbit coupling on its heavy atoms can change the masses markedly.", "The moments are held in their order, which a real crystal may have lost at 300 K. Another order, even of nearly the same energy, can halve or double a heavy mass.", "Values are capped at 50 mₑ. A heavier mass is only rough, and the interpolation's noise can make it far too light.", "The remaining notes are on the crystal's structure and ground state.", "Without a U, the gap in r²SCAN+rVV10 of a compound with moments on an open d shell can be several times too narrow.", "With spin–orbit coupling a gap in r²SCAN+rVV10 is usually too narrow, so it needn't be nearer the real one than the gap without.", "r²SCAN+rVV10 can choose the wrong magnetic order, or give one to a crystal that really has none."], "caution": "Some of these results are doubtful; see the notes after them.", "values": {"electron_mass_mₑ": 2.3, "electron_masses_by_direction_mₑ": {"at 14° from c": 0.84, "at 3° from [1−10]": 9.7, "at 21° from a": "over 50"}, "electron_density_of_states_mass_mₑ": 6.8, "effective_density_of_conduction_states_at_300_K_per_cm3": 4.4e+20, "distance_to_the_next_conduction_band_of_its_spin_eV": 0.97, "hole_mass_mₑ": 1.3, "hole_masses_by_direction_mₑ": {"along a": 0.45, "at 17° from the normal to the ab plane": 10, "at 23° from [1−10]": 32}, "hole_density_of_states_mass_mₑ": 3.8, "effective_density_of_valence_states_at_300_K_per_cm3": 1.8e+20, "distance_to_the_next_valence_band_of_its_spin_eV": 0.05}, "structure": {"cell": {"a": 3.621, "b": 6.362, "c": 6.87, "alpha": 72.66, "beta": 77.33, "gamma": 71.69}, "sites": [["Pt", "1a", 0, 0, 0], ["Au", "1b", 0, 0, 0.5], ["Cl", "2i", -0.018, 0.7338, 0.3101], ["Cl", "2i", 0.2225, 0.7256, 0.8158]], "relaxed_in": "r²SCAN+rVV10", "starting_structure": "a calculated one from the Alexandria database"}, "ground_state": {"method": "r²SCAN+rVV10", "program": "dft", "energy_above_hull_meV_per_atom": 73, "magnetic_order": "antiferromagnetic"}, "notes_on_the_results": {"notes": ["Electrons: 0.84 mₑ at 14° from c, 9.74 at 3° from [1−10] and 88 at 21° from a, with a harmonic mean of 2.29. Their density-of-states mass, with all bands and valleys, is 6.78 mₑ. At the edge's own wavevector, the next band of its spin lies 1.29 eV higher. Among the states within 0.1 eV of the edge, that vertical distance falls to about 0.97 eV.", "The gap of these bands, 0.45 eV, is well under HSE06's, 1.43, so their edges may be other states than the real ones, or have other shapes.", "The magnetic cell is twice as large as the crystal's primitive cell. That folds the bands, so the next band can be the same one, brought from another wavevector.", "The remaining notes are on the crystal's structure and ground state.", "The crystal's relaxation moved far from the starting structure.", "Started from a learned potential's guess instead, DFT relaxes the crystal into another form, with space group P-1 and 23.25 Å³ per atom, which is 7 meV per atom lower, and which the energy above the hull doesn't count."]}, "run_times": {"this_property": ["r²SCAN+rVV10 single point with band energies, 5 runs (12 atoms, 336 k-points, spin-polarised): from 82 s (bands at 272 k-points) to 1.8 min (bands at 304 k-points) on 16 vCPUs (Intel Xeon), summing to 7.9 min.", "BoltzTraP2, band interpolation and Boltzmann transport (12 atoms, 10 bands, 642 irreducible k-points): 10 s on 4 vCPUs (AMD EPYC).", "Together these used 2.1 vCPU-hours."]}}